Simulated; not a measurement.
{"formula": "LaMg2VN4", "space_group": "Pmn2_1", "property": "spin–orbit splittings at the band edges", "method": {"name": "r²SCAN with spin–orbit coupling", "program": "dft", "known_error": "In our tests on 11 semiconductors with no atom heavier than tellurium, r²SCAN's split-off energies were typically 5% under the measured ones (in Carrier and Wei, arXiv:cond-mat/0403409), while its gaps are usually too narrow, and its spin splittings have had only one test against measurement (Sakano et al., arXiv:1205.3005)."}, "notes": ["The bands, and so the gap, were made self-consistent with spin–orbit coupling, with no atom moved.", "Coordinates of k are in the reciprocal axes of the conventional cell.", "The remaining notes are on the crystal's structure and ground state.", "The gap in r²SCAN is typically 20 to 30% too narrow, by our tests."], "values": {"r²SCAN_gap_without_the_coupling_eV": 2.74, "r²SCAN_gap_with_the_coupling_eV": 2.72, "valence_top_at": "zone-boundary point k = (0, 0.5, 0)", "conduction_bottom_at": "near k = (0.38, 0.5, 0)", "valence_spin_splitting_meV": 0, "valence_spin_splitting_coefficient_α_eV_Å": "under 0.05", "conduction_spin_splitting_meV": 9}, "structure": {"cell": {"a": 7.1, "b": 5.826, "c": 5.427}, "sites": [["La", "2a", 0, 0.1499, 0], ["Mg", "4b", 0.2454, 0.3397, 0.485], ["V", "2a", 0, 0.8051, 0.4786], ["N", "2a", 0, 0.1201, 0.5212], ["N", "2a", 0, 0.7665, 0.1488], ["N", "4b", 0.2074, 0.6729, 0.6067]], "relaxed_in": "r²SCAN", "starting_structure": "a calculated one from the Alexandria database"}, "ground_state": {"method": "r²SCAN", "program": "dft", "energy_above_hull_meV_per_atom": 0, "magnetic_order": "none"}, "notes_on_the_results": {"notes": ["Without the coupling, the valence edge at the zone-boundary point k = (0, 0.5, 0) has three levels within 191 meV. With it, the second pair of levels there lies 87 meV lower than the first, and the third 199 meV lower. The closest fit to one threefold level has a split-off energy of 48 meV. That doesn't count as a value, since unrelated levels can fit so small an energy by chance.", "Without the coupling, the conduction edge isn't a threefold level that lies clear of the other bands, so it gets no split-off energy.", "Spins at the valence edge: the band's two branches lie within 1 meV of each other. Near the zone-boundary point k = (0, 0.5, 0) they have no splitting that is linear in k, or one with a coefficient under 0.05 eV Å. The fit gives about 0.010, which is too small to be resolved here.", "Spins at the conduction edge: the band's two branches lie 9.0 meV apart. The edge lies 0.111 Å⁻¹ from the zone-boundary point k = (0.5, 0.5, 0), where time reversal makes them meet, and 13 meV lower than the band there. That is more than the splitting, so the edge has been moved by something else, and no linear coefficient describes it. Close to that point the band's branches part by 2αk, with α of 0.20 eV Å along [1 0 0] and next to nothing across it, which doesn't count as the edge's."]}, "run_times": {"this_property": ["r²SCAN+SOC single point with band energies (16 atoms, 48 k-points, with a search for the band edges over many further k-points): 39 s on 16 vCPUs (AMD EPYC)."]}}